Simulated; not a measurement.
{"formula": "BaLa2GeN4", "space_group": "Cmcm", "property": "elastic stiffness", "method": {"name": "r²SCAN, from the stresses under small strains with the atoms relaxed, at 0 K", "program": "dft", "known_error": "In our tests of r²SCAN on semiconductors and insulators without moments, the bulk modulus was typically 6% from the measured one (167 crystals), and the shear modulus 4%, mostly too high (57)."}, "caution": "Some of these results are doubtful; see the notes after them.", "structure": {"cell": {"a": 3.611, "b": 12.745, "c": 12.383}, "sites": [["Ba", "4c", 0, 0.0901, 0.25], ["La", "8f", 0, 0.3695, 0.0412], ["Ge", "4c", 0, 0.8145, 0.25], ["N", "4a", 0, 0, 0], ["N", "4c", 0, 0.4022, 0.25], ["N", "8f", 0, 0.2623, 0.6254]], "relaxed_in": "r²SCAN", "starting_structure": "a calculated one from the Alexandria database"}, "values": {"bulk_modulus_GPa": null, "shear_modulus_GPa": null, "young_modulus_GPa": null, "poisson_ratio": null, "elastically_stable": null, "elastic_constants_GPa": null, "density_g_per_cm3": 6.34}, "ground_state": {"method": "r²SCAN", "program": "dft", "energy_above_hull_meV_per_atom": 51, "magnetic_order": "none"}, "notes_on_the_results": {"notes": ["Two cells with opposite strains lie on average 0.06 meV per atom lower than they would if their stress were linear in the strain, so the stresses give no reliable elastic constants. That happens where the structure is a shallow saddle at 0 K, so that a small strain of either sign tips its atoms off their places.", "A linear fit to the stresses all the same gives, in GPa, C₁₁ = 170, C₁₂ = 63.0, C₁₃ = 62.0, C₂₂ = 191, C₂₃ = 77.0, C₃₃ = 227, C₄₄ = 44.6, C₅₅ = 58.9, C₆₆ = 19.7 (atoms relaxed under strains of about 1%, x along a and y in the plane of a and b). Hill's mean of those gives a bulk modulus of 109 GPa and a shear modulus of 45.7 GPa. These numbers may be far off, and don't count as results.", "The remaining notes are on the crystal's structure and ground state.", "At its size, the gap in r²SCAN is typically 20 to 40% too narrow, by our tests, and can be under half the real one."]}, "run_times": {"this_property": ["r²SCAN relaxation in a fixed cell for the elastic constants, 7 runs (16 atoms, 192 k-points): from 14 s (1 step) to 48 s (7 steps) on 16 vCPUs (AMD EPYC), summing to 4.1 min.", "r²SCAN single point for the elastic constants (16 atoms, 192 k-points): 25 s on 4 vCPUs (AMD EPYC).", "Together these used 67 vCPU-minutes."]}}